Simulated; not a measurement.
{"formula": "YFe3Si2", "space_group": "P6_3/mmc", "property": "magnetic ground state among collinear orders", "method": {"name": "r²SCAN", "program": "dft", "known_error": "On metals of V to Ni other than oxides and halides in our tests, it told rightly whether a magnet has a net moment or is an antiferromagnet in 82 of 96, made strong magnets' net moments 14% too large on average, and gave moments to 13 of 22 that have no magnetic order. Its competing phases and elements may have used any of our builds. Put on one zero, their energies agreed within 0.13 meV per atom in nine of ten, but about one magnetic run in fifty ended in another state."}, "notes": ["The moments are spins alone, and a site's is that within a sphere whose radius is about 0.4 of its atom's shortest bond.", "A label such as Fe1 counts that element's sites, in the structure's order.", "Moments that are too large can reverse the polarisation's sign, as they do in iron.", "In our tests r²SCAN made most magnetic metals' net moments too large, a few by over half. A weak moment can be several times too large, and even a large one may not be real."], "caution": "Some of these results are doubtful; see the notes after them.", "values": {"magnetic_order": "ferromagnetic", "kind_of_order_is_decided_in_this_method": true, "net_moment_μB_per_formula_unit": 5.88, "magnetisation_T": 0.76, "site_moments_μB": {"Y": -0.1, "Fe1": 2.77, "Fe2": 1.78, "Si": -0.05}, "spin_polarisation_at_fermi_level_percent": -4, "list_of_orders": [{"order": "parallel spins", "energy_meV_per_magnetic_atom": 0}, {"order": "spins opposed in none of the Fe1–Fe2 pairs at 2.47 Å, none of the Fe2–Fe2 pairs at 2.95 Å and all at 4.77 Å", "energy_meV_per_magnetic_atom": 10.0}, {"order": "spins opposed in 1/3 of the Fe1–Fe2 pairs at 2.47 Å, 1/3 of the Fe2–Fe2 pairs at 2.95 Å and none at 4.77 Å", "energy_meV_per_magnetic_atom": 79}]}, "structure": {"cell": {"a": 3.954, "c": 13.267}, "sites": [["Y", "2b", 0, 0, 0.25], ["Fe", "2a", 0, 0, 0], ["Fe", "4f", "1/3", "2/3", 0.0703], ["Si", "4f", "1/3", "2/3", 0.6059]], "relaxed_in": "r²SCAN", "starting_structure": "a calculated one from the Alexandria database"}, "ground_state": {"method": "r²SCAN", "program": "dft", "energy_above_hull_meV_per_atom": 0}, "notes_on_the_results": {"notes": ["By their coarse meshes of k-points, the list's energies can be several meV off.", "The polarisation is averaged over about 0.1 eV, and is negative since it favours the minority spin.", "This is the lowest state found from 18 collinear starts. The list's distances and energies, per Fe, are from rougher runs with fewer k-points, on the structure relaxed from parallel spins. With the two compared states relaxed and with the full k-points, the best other state lies 10.1 meV per Fe higher. The list leaves out further states, from +102 up."]}}